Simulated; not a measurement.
{"material": "amorphous SiO₂/largely crystalline HfO₂ with an oxide layer of 50% Dy and 50% Lu", "family": "dipole layers between amorphous silica and largely crystalline hafnia", "design": {"dopant": "Lu", "codopant": "Dy", "share": 50}, "added_cations_1e14_per_cm2": {"Dy": 3.63, "Lu": 3.63}, "method": "Learned potentials made this structure. NEP89 quenched the two films, and PET-MAD relaxed them, and then, with every mass set to 25 u, melted the middle of the stack at 5000 K, held it at 3200 K for 4.5 ps, cooled it to 1400 K in 9 ps and then to 100 K, and relaxed it. r²SCAN in our DFT code at 500 eV (PAW, Γ point, dipole correction) then relaxed it for up to 12 steps, towards 0.12 eV/Å. Atoms tagged 0 stayed where the potentials put them, and those tagged 2 moved as one body. The undoped stacks' and crystalline oxides' values were calculated beforehand in our DFT code, with the same PAW files. A threshold shift is the vacuum step of a blank, which is the same stack with a layer of HfO₂, less this stack's. The learned potential is poor for open 4f shells, so it melted Y in place of Dy, and only the DFT relaxation tells the two apart. There Dy is trivalent, with its 4f electrons held in the core, so their levels are left out of the gap.", "check_against_measurements": "This method missed its check: for six elements, differences between mean shifts were 0.32 V off, where 0.25 was allowed and predicting no change gives 0.44. That supports a large change's direction, and not its size. The other quantities are unchecked. Measured with Dy alone, in other stacks: about −0.25 V from a 1 nm cap, of which an unknown share reached the interface (Van Elshocht et al., Journal of Vacuum Science and Technology B 27, 209, 2009). No measured shift was compared for Lu.", "limits": "There is no silicon channel, gate metal or fixed charge, and the layer was put at the interface by hand. The potentials have no explicit long-range electrostatics. PET-MAD's energies favour large dipoles more than r²SCAN's do, so it probably exaggerates differences between layers. The slab's free faces can set its gap. The melt's height is fixed by an assumed volume for each oxide, which the added thickness mostly repeats.", "note": "This is one small glass. Its step scatters from glass to glass by 0.6 to 1.2 V, depending on the layer, so only the mean of many is a prediction. A state's shares are as our DFT code divides it among the atoms, and another division would give other shares.", "caution": "Some of these results are doubtful; see the notes after them.", "zero_of_the_shifts": "The blank only adds HfO₂ to HfO₂, which should shift nothing, yet its vacuum step lies 0.26 ± 0.05 V from that of the stack with no layer, for an unknown cause. So the zero of these shifts is unsure by about that much, and those from the blank were mostly more negative than the measured ones.", "threshold_shift_of_all_cells_V": {"mean": -0.386, "standard_error": 0.072, "cells": 128, "mean_from_the_stack_with_no_layer": -0.121}, "r2SCAN": {"vacuum_step_hafnia_less_silica_eV": -0.761, "slab_gap_eV": 4.349, "highest_filled_state_shares": {"O": 0.81, "Si": 0.01, "Hf": 0.0, "Lu": 0.16, "Dy": 0.01}, "lowest_empty_state_shares": {"O": 0.39, "Si": 0.0, "Hf": 0.6, "Lu": 0.0, "Dy": 0.0}, "threshold_shift_V": -0.237, "largest_force_left_eV_per_angstrom": 0.202, "dopants": {"Dy": {"effective_coordination_number": 5.01, "oxygen_bond_angstrom": 2.245, "share_of_its_oxygens_on_Si": 0.48, "share_of_its_oxygens_on_Hf": 0.43}, "Lu": {"effective_coordination_number": 4.88, "oxygen_bond_angstrom": 2.188, "share_of_its_oxygens_on_Si": 0.72, "share_of_its_oxygens_on_Hf": 0.17}}, "Si_O_Si_bridges": 40, "oxygens_on_one_Si": 16, "O_O_bonds": 0}, "structure_from_the_learned_potentials": {"cell_angstrom": [10.5, 10.5, 29.0], "elements": "O O Si Si Si Si O Si O O O Si O O O O O O O O Si Si Si Si O O O O O O O Si O O O O O O Si O Si O O O Si Si Si Si O O Si Si Si O O O Si O O O O O O Si Si Si O O O O O O Hf O O O Hf O Hf O O Hf Hf O Hf O O O O Hf O Hf Hf O O O O O O O O O O O O O O O O Hf O O Hf Hf O Hf O O O O Hf Hf Hf O Hf Hf Hf Hf O O O O O O Hf O O O O Hf Hf O O Hf Lu O O Dy Lu O O O Dy O O Dy Lu O Dy O O O O Lu", "tags": "01000011111001110101001001000010001001101101101111101111101100010011000011211122222122212221112211222121211111121222211212121221121122211211212111111111111111111111", "positions_angstrom": [[1.488, 1.186, 6.849], [3.815, 1.536, 9.814], [5.208, 3.607, 6.193], [2.001, 6.512, 8.414], [0.108, 1.765, 7.544], [2.524, 10.424, 6.623], [8.789, 2.66, 10.925], [0.682, 1.363, 13.525], [7.488, 1.947, 15.114], [4.094, 0.682, 12.263], [9.774, 1.756, 14.28], [10.142, 4.735, 7.843], [2.964, 9.984, 8.142], [0.673, 8.9, 11.573], [4.388, 9.562, 10.228], [7.698, 4.91, 11.626], [0.076, 7.246, 5.05], [7.806, 8.364, 13.728], [6.92, 10.474, 6.062], [5.531, 8.861, 12.45], [5.449, 0.636, 6.396], [6.545, 5.991, 6.335], [4.077, 2.038, 11.356], [3.738, 6.014, 6.058], [5.057, 3.62, 7.81], [6.87, 3.75, 9.454], [7.717, 6.801, 5.579], [5.443, 2.107, 5.716], [2.614, 6.814, 5.225], [1.752, 9.341, 5.691], [1.837, 7.106, 9.918], [5.653, 4.68, 8.873], [9.348, 0.839, 7.034], [1.266, 7.563, 7.418], [7.675, 8.74, 10.958], [9.539, 5.99, 7.023], [3.376, 6.123, 7.643], [2.973, 8.888, 12.603], [8.167, 4.115, 10.31], [9.103, 8.836, 6.164], [4.221, 9.607, 11.876], [0.243, 1.866, 9.178], [10.342, 3.314, 7.063], [0.416, 1.528, 11.866], [8.831, 2.905, 15.096], [9.23, 7.217, 5.979], [4.752, 4.531, 15.759], [7.142, 9.137, 12.473], [4.683, 5.213, 10.004], [9.307, 4.571, 9.237], [9.954, 1.529, 10.574], [4.172, 0.146, 9.021], [1.408, 8.909, 13.038], [10.346, 6.393, 11.383], [9.84, 8.218, 9.485], [4.874, 4.136, 14.166], [0.372, 7.673, 10.599], [7.96, 9.428, 8.259], [3.057, 3.223, 11.741], [9.166, 0.177, 10.271], [6.523, 4.466, 5.767], [3.907, 4.44, 5.63], [3.986, 0.092, 5.876], [8.608, 9.261, 9.741], [1.427, 7.761, 5.801], [8.323, 10.082, 6.832], [5.517, 2.754, 11.667], [0.883, 10.261, 13.766], [5.176, 6.732, 5.868], [1.083, 5.178, 8.454], [6.45, 5.825, 7.985], [5.37, 0.556, 8.015], [7.626, 1.72, 19.788], [7.389, 0.218, 12.857], [7.586, 4.196, 22.128], [2.433, 0.25, 20.29], [5.892, 9.772, 18.161], [9.314, 5.484, 20.226], [7.587, 7.977, 23.507], [0.592, 6.73, 21.926], [4.087, 4.202, 22.138], [5.837, 5.312, 22.411], [4.085, 7.98, 23.513], [9.357, 8.102, 20.175], [5.837, 0.068, 22.42], [0.587, 4.201, 22.137], [9.336, 1.431, 23.9], [5.896, 0.276, 20.21], [2.336, 1.436, 23.907], [4.086, 2.732, 23.531], [5.837, 1.433, 23.898], [0.498, 6.79, 19.711], [7.781, 6.806, 19.842], [5.646, 2.91, 19.79], [2.337, 9.128, 23.944], [2.337, 3.88, 23.95], [3.136, 5.681, 12.493], [10.349, 7.82, 17.974], [9.333, 3.876, 23.949], [0.59, 9.455, 22.128], [4.079, 1.482, 21.944], [4.515, 8.392, 18.755], [2.335, 6.685, 23.891], [6.325, 9.309, 16.255], [7.585, 1.478, 21.942], [0.64, 10.464, 18.475], [9.42, 3.631, 16.353], [4.15, 5.374, 18.455], [7.713, 5.666, 18.122], [6.009, 4.389, 18.382], [9.433, 2.76, 19.998], [4.075, 6.731, 21.927], [9.292, 9.503, 18.632], [0.589, 7.978, 23.512], [5.839, 9.124, 23.939], [2.337, 0.074, 22.425], [7.587, 9.451, 22.121], [2.166, 7.978, 19.607], [7.377, 8.277, 18.474], [4.085, 9.455, 22.128], [2.527, 9.521, 18.38], [0.586, 2.731, 23.532], [4.124, 1.554, 19.872], [9.338, 6.681, 23.879], [0.686, 1.597, 19.745], [9.337, 5.312, 22.411], [2.336, 5.318, 22.416], [3.908, 6.75, 19.817], [5.918, 5.868, 20.209], [5.84, 3.878, 23.95], [0.583, 2.764, 18.121], [2.554, 2.73, 19.681], [5.835, 6.684, 23.878], [0.588, 1.483, 21.945], [7.587, 2.729, 23.528], [2.255, 5.567, 20.292], [9.291, 0.302, 20.271], [9.335, 9.121, 23.937], [9.305, 9.472, 16.314], [9.482, 4.021, 18.341], [9.338, 0.068, 22.42], [4.111, 0.415, 18.138], [7.585, 6.724, 21.924], [0.221, 8.113, 15.979], [4.991, 4.89, 12.062], [8.424, 3.999, 13.956], [5.1, 3.402, 16.892], [1.638, 4.959, 11.245], [7.79, 10.313, 15.09], [1.902, 2.145, 14.117], [3.105, 4.729, 15.949], [9.334, 6.671, 15.435], [7.376, 7.157, 16.34], [0.876, 7.724, 13.991], [0.527, 5.404, 18.231], [7.294, 2.428, 12.824], [9.491, 5.83, 13.392], [5.769, 5.748, 16.147], [2.307, 4.211, 18.057], [7.618, 3.119, 18.321], [7.68, 0.372, 18.239], [0.65, 4.599, 13.124], [2.011, 8.775, 16.653], [2.518, 4.105, 14.002]]}, "structure_after_r2SCAN": {"cell_angstrom": [10.5, 10.5, 29.0], "elements": "O O Si Si Si Si O Si O O O Si O O O O O O O O Si Si Si Si O O O O O O O Si O O O O O O Si O Si O O O Si Si Si Si O O Si Si Si O O O Si O O O O O O Si Si Si O O O O O O Hf O O O Hf O Hf O O Hf Hf O Hf O O O O Hf O Hf Hf O O O O O O O O O O O O O O O O Hf O O Hf Hf O Hf O O O O Hf Hf Hf O Hf Hf Hf Hf O O O O O O Hf O O O O Hf Hf O O Hf Lu O O Dy Lu O O O Dy O O Dy Lu O Dy O O O O Lu", "tags": "01000011111001110101001001000010001001101101101111101111101100010011000011211122222122212221112211222121211111121222211212121221121122211211212111111111111111111111", "positions_angstrom": [[1.488, 1.186, 6.849], [3.764, 1.489, 9.812], [5.208, 3.607, 6.193], [2.001, 6.512, 8.414], [0.108, 1.765, 7.544], [2.524, 10.424, 6.623], [8.821, 2.555, 10.89], [0.945, 1.073, 13.449], [7.85, 1.625, 15.162], [4.263, 0.564, 12.216], [10.099, 1.203, 14.376], [10.142, 4.735, 7.843], [2.964, 9.984, 8.142], [0.689, 8.74, 11.541], [4.604, 9.539, 10.128], [7.898, 4.874, 11.681], [0.076, 7.246, 5.05], [8.101, 8.15, 13.584], [6.92, 10.474, 6.062], [5.708, 8.768, 12.422], [5.449, 0.636, 6.396], [6.545, 5.991, 6.335], [4.191, 1.946, 11.321], [3.738, 6.014, 6.058], [5.057, 3.62, 7.81], [6.852, 3.849, 9.589], [7.717, 6.801, 5.579], [5.443, 2.107, 5.716], [2.614, 6.814, 5.225], [1.752, 9.341, 5.691], [1.945, 7.121, 9.899], [5.653, 4.68, 8.873], [9.348, 0.839, 7.034], [1.266, 7.563, 7.418], [7.738, 8.626, 10.884], [9.539, 5.99, 7.023], [3.376, 6.123, 7.643], [3.165, 8.664, 12.234], [8.257, 4.028, 10.342], [9.103, 8.836, 6.164], [4.44, 9.504, 11.76], [0.268, 1.831, 9.171], [10.342, 3.314, 7.063], [0.481, 1.358, 11.865], [9.232, 2.492, 14.999], [9.23, 7.217, 5.979], [5.434, 4.194, 15.485], [7.327, 8.981, 12.437], [4.641, 5.155, 10.022], [9.274, 4.522, 9.193], [10.012, 1.444, 10.574], [4.172, 0.146, 9.021], [1.675, 8.682, 12.839], [10.572, 6.158, 11.282], [9.856, 8.063, 9.448], [5.538, 3.58, 13.934], [0.405, 7.523, 10.551], [7.96, 9.428, 8.259], [3.15, 3.084, 11.741], [9.287, 0.06, 10.242], [6.523, 4.466, 5.767], [3.907, 4.44, 5.63], [3.986, 0.092, 5.876], [8.676, 9.178, 9.697], [1.427, 7.761, 5.801], [8.323, 10.082, 6.832], [5.663, 2.604, 11.496], [1.31, 10.01, 13.646], [5.176, 6.732, 5.868], [1.083, 5.178, 8.454], [6.45, 5.825, 7.985], [5.37, 0.556, 8.015], [8.366, 1.221, 19.566], [7.608, 0.039, 12.862], [8.315, 3.658, 21.865], [3.152, -0.281, 20.028], [6.577, 9.327, 17.981], [10.012, 4.966, 19.921], [8.316, 7.439, 23.244], [1.321, 6.192, 21.663], [4.816, 3.663, 21.875], [6.566, 4.774, 22.148], [4.814, 7.442, 23.25], [10.076, 7.592, 19.95], [6.566, -0.47, 22.157], [1.316, 3.662, 21.874], [10.066, 0.893, 23.637], [6.604, -0.236, 19.968], [3.065, 0.898, 23.644], [4.816, 2.194, 23.268], [6.566, 0.895, 23.635], [1.204, 6.3, 19.455], [8.489, 6.32, 19.581], [6.332, 2.376, 19.577], [3.066, 8.59, 23.681], [3.066, 3.342, 23.688], [3.755, 5.494, 12.675], [10.985, 7.299, 17.738], [10.062, 3.338, 23.686], [1.319, 8.916, 21.865], [4.808, 0.944, 21.681], [5.208, 7.918, 18.506], [3.064, 6.147, 23.628], [6.959, 8.936, 16.085], [8.314, 0.94, 21.679], [1.343, 9.964, 18.217], [9.953, 3.29, 16.14], [4.9, 4.96, 18.175], [8.264, 5.253, 17.838], [6.717, 3.894, 18.265], [10.192, 2.241, 19.772], [4.804, 6.192, 21.664], [9.972, 9.01, 18.394], [1.318, 7.44, 23.249], [6.568, 8.586, 23.676], [3.066, -0.464, 22.162], [8.316, 8.913, 21.858], [2.862, 7.469, 19.303], [8.051, 7.851, 18.302], [4.814, 8.917, 21.865], [3.222, 9.017, 18.076], [1.316, 2.193, 23.269], [4.807, 1.027, 19.631], [10.067, 6.143, 23.616], [1.408, 1.086, 19.477], [10.066, 4.774, 22.148], [3.065, 4.78, 22.153], [4.618, 6.284, 19.567], [6.629, 5.347, 19.991], [6.569, 3.34, 23.687], [1.294, 2.288, 17.849], [3.257, 2.219, 19.436], [6.564, 6.146, 23.615], [1.318, 0.945, 21.682], [8.316, 2.191, 23.265], [2.984, 5.052, 20.001], [10.003, -0.211, 20.022], [10.064, 8.583, 23.674], [9.932, 9.013, 16.134], [10.224, 3.536, 18.128], [10.067, -0.47, 22.158], [4.794, -0.057, 17.874], [8.314, 6.186, 21.661], [0.802, 7.646, 15.759], [5.552, 4.795, 11.964], [8.874, 3.477, 13.748], [5.945, 3.126, 16.608], [2.245, 5.103, 11.293], [8.413, 10.009, 14.967], [2.109, 1.916, 14.06], [3.8, 4.289, 15.766], [9.818, 6.297, 15.19], [7.906, 6.822, 16.105], [1.336, 7.426, 13.758], [1.252, 4.928, 17.954], [7.194, 2.182, 13.048], [9.791, 5.419, 13.229], [6.327, 5.538, 15.523], [3.036, 3.766, 17.877], [8.35, 2.686, 18.193], [8.395, -0.069, 17.993], [1.14, 4.524, 13.054], [2.638, 8.269, 16.386], [2.919, 3.784, 13.894]]}, "notes_on_the_results": {"known_limit": "Where our DFT code holds a lanthanide's 4f shell in the core, it uses pslibrary's PAW files with an added f projector. That projector was set by agreement with VASP, so a repeat in VASP isn't wholly independent. "}, "run_times": ["melt and quench of 2 cells with the learned potential PET-MAD, 64 runs (164 atoms): 3,044 to 5,144 s each on 4 vCPUs (AMD EPYC).", "r²SCAN relaxation in our DFT code, 128 runs (164 atoms): 127 to 1,263 s each on 16 vCPUs (AMD EPYC, Intel Xeon).", "HSE06 single point in our DFT code, 4 runs (164 atoms): 567 to 900 s each on 16 vCPUs (AMD EPYC)."]}